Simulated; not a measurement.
{"formula": "Ca2MgZn5", "space_group": "Cmcm", "property": "pair of antisites", "of": {"defect": "Mg and Zn on each other's sites", "charge": 0}, "method": {"name": "r²SCAN supercell, relaxed in a fixed cell", "program": "dft", "known_error": "It wasn't checked against measurement; in our tests larger cells changed it by up to 0.52 eV, and may change it by more where the two atoms aren't neighbours or leave their sites."}, "notes": ["Two nearby atoms of unlike elements, from among Ca, Mg and Zn, were exchanged in a supercell of 48 atoms that repeats every 9.3 Å, and all atoms were relaxed in the fixed cell.", "An element's sites are numbered in the order in which the structure lists them."], "values": {"energy_to_exchange_two_nearby_atoms_eV": -0.53}, "structure": {"cell": {"a": 4.39, "b": 16.286, "c": 9.298}, "sites": [["Ca", "4a", 0, 0, 0], ["Ca", "4c", 0, 0.2046, 0.25], ["Mg", "4c", 0, 0.5581, 0.25], ["Zn", "4c", 0, 0.3921, 0.25], ["Zn", "8f", 0, 0.184, 0.6119], ["Zn", "8f", 0, 0.3423, 0.5136]], "relaxed_in": "r²SCAN", "starting_structure": "a calculated one from the Alexandria database"}, "ground_state": {"method": "r²SCAN", "program": "dft", "energy_above_hull_meV_per_atom": 88, "magnetic_order": "none"}, "notes_on_the_results": {"notes": ["The cheapest pair is Mg–Zn1 (2.70 Å), whose exchange takes −0.53 eV. Since that is below zero, the crystal is lower with some atoms exchanged than in this order.", "The mean distance to the atoms that were nearest to each site goes from 2.72 to 2.61 Å with Zn on Mg's site (1 Mg and 2 Zn, which end at 2.56 to 2.71 Å) and from 2.74 to 2.86 Å with Mg on Zn1's site (7 Zn, which end at 2.71 to 2.96 Å).", "A learned potential (PET-OMat) gave DFT its first guesses, and found no other low minimum by pushing the atoms around this pair, leaving aside any in which it goes back. Also relaxed: Mg–Zn2 (4.51 Å), 0.11 eV higher; Mg–Zn2 (4.39 Å), 0.13 eV higher; Mg–Zn2 (4.69 Å), 0.24 eV higher; Mg–Zn3 (2.73 Å), 0.35 eV higher; Ca2–Zn2 (3.38 Å), 1.53 eV higher. Part of that comparison is only on the relaxation's coarser k-points. Further pairs were relaxed only with that potential, which puts Ca1–Zn2 (3.17 Å), Ca2–Zn3 (3.20 Å), Ca2–Zn2 (3.12 Å) and 6 more higher, though it can misrank them."]}, "run_times": {"this_property": ["The learned potential PET-OMat, relaxations of a supercell with an antisite pair (48 atoms, 15 defect positions): 77 s on 16 vCPUs (AMD EPYC).", "r²SCAN relaxation in a fixed cell, 7 runs (48 atoms, 3×3×3 k-mesh): from 27 s (4 steps) to 5.4 min (16 steps) on 16 vCPUs, summing to 14 min.", "r²SCAN single point, 5 runs: from 64 s to 6.4 min (both of those: 48 atoms, 160 k-points) on 16 vCPUs, summing to 15 min.", "r²SCAN single point (16 atoms, 81 k-points): 21 s on 4 vCPUs (Intel Xeon).", "Together these used 8.1 vCPU-hours.", "Its runs, timed or not, include those on the perfect crystal."]}}